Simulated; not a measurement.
{"formula": "Sc2GeP", "space_group": "Cmcm", "property": "Bader charges", "method": {"name": "r²SCAN, with Bader's analysis of the density", "program": "our DFT code", "known_error": "In our tests on over 100 crystals, our DFT code's and VASP's mean charges of an element differed by 0.01 e in the median, and by about 0.3 e at most, in perchlorates, where our DFT code's match a calculation with all the electrons."}, "notes": ["Sites are numbered by element in the order of the structure's list, and are given only where an element's atoms differ by 0.05 e or more.", "A Bader charge is not an oxidation state: in a salt it's usually smaller, and in an alloy it also counts how the atoms share the space.", "Our own script averages the atoms' charges, and gives any maximum of the density on a bond between two like atoms of a non-metal or metalloid to those atoms.", "Electrons between the atoms, as in an electride, count as an atom's unless the density has a maximum there."], "values": {"mean_charges_e": {"Sc": 1.6, "Ge": -1.36, "P": -1.84}, "charges_of_unlike_sites_e": {"Sc1": 1.51, "Sc2": 1.68}, "mean_basin_volumes_Å3": {"Sc": 11.2, "Ge": 25.4, "P": 28.3}}, "structure": {"cell": {"a": 3.905, "b": 20.785, "c": 3.756}, "sites": [["Sc", "4c", 0, 0.0658, 0.25], ["Sc", "4c", 0, 0.3125, 0.25], ["Ge", "4c", 0, 0.4556, 0.25], ["P", "4c", 0, 0.1877, 0.25]], "relaxed_in": "r²SCAN", "starting_structure": "a calculated one from the Alexandria database"}, "ground_state": {"method": "r²SCAN", "program": "our DFT code", "energy_above_hull_meV_per_atom": 5, "magnetic_order": "none"}, "run_times": {"this_property": ["Our DFT code, r²SCAN single point with Bader charges (8 atoms, 640 k-points): 28 s on 4 vCPUs (AMD EPYC)."]}}